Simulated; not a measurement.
{"formula": "RbK3Mn2F12", "space_group": "P-4m2", "property": "magnetic ground state among collinear orders", "method": {"name": "r²SCAN+U (U = 1.7 eV on Mn)", "program": "dft", "known_error": "On oxides and halides with a U in our tests, it told rightly whether a magnet has a net moment or is an antiferromagnet in 158 of 184, missed measured ordered moments by 0.3 μB on average, and gave an order to 10 of 11 that really have none. Its competing phases and elements may have used any of our builds. Put on one zero, their energies agreed within 0.13 meV per atom in nine of ten, but about one magnetic run in fifty ended in another state."}, "notes": ["The moments are spins alone, and a site's is that within a sphere whose radius is about 0.4 of its atom's shortest bond.", "In our tests on five chlorides and bromides, the gap in r²SCAN with a U was up to 1.5 eV too narrow. We have tested no fluoride, whose gap may be several eV too narrow."], "caution": "Some of these results are doubtful; see the notes after them.", "values": {"magnetic_order": "antiferromagnetic", "kind_of_order_is_decided_in_this_method": false, "net_moment_μB_per_formula_unit": 0.0, "site_moments_μB": {"Mn": [2.5, -2.5]}, "list_of_orders": [{"order": "the ground state's order (spins opposed in all of the Mn–Mn pairs at 5.74 Å, none at 5.81 Å and all at 5.89 Å)", "energy_meV_per_magnetic_atom": -0.4}, {"order": "spins opposed in half of the Mn–Mn pairs at 5.74 Å, all at 5.81 Å and half at 5.89 Å", "energy_meV_per_magnetic_atom": -0.4}, {"order": "spins opposed in half of the Mn–Mn pairs at 5.74 Å, half at 5.81 Å and half at 5.89 Å", "energy_meV_per_magnetic_atom": -0.3}, {"order": "spins opposed in all of the Mn–Mn pairs at 5.74 Å, none at 5.81 Å and none at 5.89 Å", "energy_meV_per_magnetic_atom": -0.2}, {"order": "parallel spins", "energy_meV_per_magnetic_atom": 0}]}, "structure": {"cell": {"a": 5.815, "c": 8.214}, "sites": [["Rb", "1a", 0, 0, 0], ["K", "1b", 0.5, 0.5, 0], ["K", "1c", 0.5, 0.5, 0.5], ["K", "1d", 0, 0, 0.5], ["Mn", "2g", 0, 0.5, 0.2566], ["F", "2g", 0, 0.5, 0.0355], ["F", "2g", 0, 0.5, 0.4764], ["F", "8l", 0.2213, 0.2808, 0.2566]], "relaxed_in": "r²SCAN+U (U = 1.7 eV on Mn)", "starting_structure": "a calculated one from the Materials Project"}, "ground_state": {"method": "r²SCAN+U", "program": "dft", "energy_above_hull_meV_per_atom": 6}, "notes_on_the_results": {"notes": ["By their coarse meshes of k-points, the list's energies can be several meV off.", "The lowest orders that were compared lie within 1 meV per magnetic atom of each other, so in this method the crystal would order only below about 10 K, if at all, unless other pairs of spins couple more strongly.", "The magnetic order is undecided, since the lowest states are too close to rank with confidence. One of them has a net moment of 6.0 μB per formula unit, and the values are for another. Spins are opposed in all of the Mn–Mn pairs at 5.74 Å and in none at 5.81 Å. The spins form alternating (001) layers, 4.0 to 4.2 Å apart.", "This is the lowest state found from seven collinear starts. The list's distances and energies, per Mn, are from rougher runs with fewer k-points, on the structure relaxed from parallel spins. With the full k-points, and relaxed only where that promised a gain, this state lies 0.4 meV per Mn below parallel spins. Relaxing this order promised next to no gain, so its structure is the one to which the parallel start relaxed. The gap depends on the order: in r²SCAN+U and on the same k-points, another state, with a net moment of 6.0 μB per formula unit, has a gap that is 0.09 eV narrower. In the rougher runs, an opposed order at −0.3 meV per Mn has a gap in r²SCAN+U that is 0.14 eV wider than parallel spins'. The list leaves out further states, from −0.1 up."]}}